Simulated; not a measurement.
{"film": "amorphous Nb₂O₅", "gas": "O₂", "method": "Plane-wave PAW DFT in VASP 6.6.1, at Γ, in fixed periodic cells with one neutral molecule or atom of the gas. The learned potential PET-MAD-S 1.6, with D3, proposed the sites and paths, and chose the optimiser's steps. It knows no spin, so it was shown N₂ in place of O₂. The search can therefore miss places where O₂ takes an electron from the film or reacts with it. Any structure here was then relaxed on r²SCAN+rVV10's own forces, with a cutoff of 400 eV and VASP's standard PAW datasets for most non-metals. Those settings also gave the vibrations, and leave multiple bonds such as N₂'s about 1% too long. Energies are single points at those structures, with more accurate datasets and a cutoff of 600 eV, in r²SCAN+rVV10, rev-vdW-DF2, PBE0-D3(BJ) and r²SCAN. The last lacks long-range dispersion, and any of them may prefer another site or path than the first's. O₂ is held in its triplet. Energies have no zero-point or thermal term, unless they say so.", "cells": "The film is modelled by 6 periodic cells, with no surface, which were chosen from 8 for a low energy and a wide gap. First the learned potential PET-MAD-S 1.6 quenched them from the melt at a median of about 60 K/ps, with springs to keep hot anions from pairing. r²SCAN, in an earlier build of our DFT code, then aged each by keeping whichever of over 100 local disturbances lowered it, and r²SCAN+rVV10 relaxed it to zero stress. This case tried 5 of them, with their atoms relaxed again in VASP.", "check_against_measurements": "This case has no verdict of its own. r²SCAN+rVV10's medians, with zero-point energy, were compared with measurements by marks that were set beforehand. Plain, melt-quenched amorphous SiO₂ passes, against silica glass. For He, Ne, H₂, O₂, Ar and N₂ the barriers to diffusion are off by 0.11 eV (14%) on average, and the permeabilities, at 200 to 1,000 °C, by a factor of 5. With Kr too, the permeabilities' activation energies are off by 0.16 eV (19%). Ar's barriers are too high, and O₂'s and N₂'s too low. SiO₂ of ordinary density that was built by bond switching is too open: its permeabilities are about 30 times too high, and their activation energies just miss their mark of 25%. A looser set of four barriers to diffusion, whose real films may differ from these cells, is off by 44%, and misses its mark of 35%. He's in amorphous ZrSiO₄ is within 1%, and water's is too low by under 10% in SiO₂ and by about a quarter in porous SiCOH, but H₂'s in hydrogenated carbon is six times too high. Against membranes that probably have pores or defects, with no mark, the activation energies of He and H₂ in SiC:H are six to eight times too high, and in the most methylated SiCOH, He's is about 20% too high and CO₂'s a third of the measured one. So a deposited film may pass a gas far more easily than these cells do.", "known_errors": "These are of the barrier to permeation in r²SCAN+rVV10, with percentages of the values' mean size. A case's cells scatter by 0.42 eV (37%) on average, as a standard deviation, so a median of five is itself rough. In cells of 22 films, nearly all of light elements, eight k-points or single points in a second code (our DFT code) each moved it by under 0.01 eV (under 1%) on average. Relaxing at the final settings moved it by 0.02 eV (1%), mostly through one cell that fell by a fifth. In the learned potential, eight copies of the cell with one molecule lowered it by 0.04 eV (3%) on average, and by up to 0.12 eV, in the 20 that converged. A harder search from another seed gave the same value, to 0.03 eV, in 24 of 28 cells, a lower one in two, a higher one in one, and no path in one. ", "film_alone": {"atoms_in_a_cell": {"Nb": 30, "O": 75}, "density_g_per_cm3": 4.39, "median_gap_at_Γ_eV": {"r²SCAN+rVV10": 3.18, "rev-vdW-DF2": 2.82, "PBE0-D3(BJ)": 4.95, "r²SCAN": 3.19}}, "definitions": "A cell's path is the lowest that was found on which the gas can go on without end, in any one direction, through the periodic film. A window is a narrow place between two voids, and a top is a maximum of the energy along a path. The barrier to permeation is the highest top's energy minus the free gas's, and is negative where the whole path lies below that. The barrier to diffusion is that top's energy minus the cell's lowest site's, for a gas that has come to equilibrium among the sites. The gas has to stay whole, with no new covalent bond, though it may bind to a metal's ion, and H₂O, NH₃, HF and H₂ to any cation. Nothing here includes pinholes, cracks, grain boundaries, pores wider than a cell or transport after a reaction, any of which can carry far more in a real film. The potential searched the windows, dropping any hop in which the gas reacts, and it alone shows that a path joins up. DFT converged those of its tops that could be the highest, and their rivals, and then relaxed to both sides of the highest. A ring is a loop of the film's bonds at that top. The gas is followed in straight lines from the top to the minima on both sides, and may cross the smallest ring well before or after the top, which counts only if that ring is still whole. A larger ring is also named if one was found around the gas at the top. A top's lowest vibration is taken for the one along the path, and is left out. The gas's vibrations are harmonic, with the film held. One whose force constant is negative or under 0.05 eV/Å² is listed as soft, and is raised to that wherever it's used. The film's strain energy is that of its atoms as they stand, with the gas taken away, minus the relaxed film's. Two of the film's atoms count as bonded up to 0.33 Å beyond their covalent radii's sum, but not a metal to a metal, Si or Ge, nor two cations that only share an edge. A bond is listed as broken or made only if their distance also changes by more than 0.5 Å.", "cells_with_a_value": 5, "doubts": ["Some of these results are doubtful; see the notes after them."], "median_barrier_to_permeation_eV": {"r²SCAN+rVV10": 1.43, "rev-vdW-DF2": 1.55, "PBE0-D3(BJ)": 1.66, "r²SCAN": 1.74}, "methods_with_dispersion_agree_on_that": {"on_the_sign": true, "spread_eV": 0.23, "as_a_percent_of_r²SCAN+rVV10's": 16}, "median_barrier_to_diffusion_eV": {"r²SCAN+rVV10": 1.75, "rev-vdW-DF2": 1.76, "PBE0-D3(BJ)": 1.82, "r²SCAN": 1.79}, "r²SCAN+rVV10's_medians_with_the_gas's_zero-point_energy_eV": {"permeation": 1.5, "diffusion": 1.78}, "rough_permeability": {"about": "By transition-state theory at each cell's highest top alone: (kT/h) × (q_top/q_gas) × exp(−E/kT) × L²/(3V) ÷ RT. E is the barrier to permeation with no zero-point energy, L the path's repeat and V the cell's volume. q_top is the partition function of the gas's vibrations there, less the lowest, and q_gas the free ideal gas's in a unit volume, both from the bottoms of their wells. Every method takes r²SCAN+rVV10's vibrations. For a dilute gas, the flux through a film is this times the difference in pressure, divided by the thickness. It leaves out other paths and tops, tunnelling, the film's own motion and any change in the film on heating. It's therefore uncertain by a power of ten at best, and by many where the barrier is high, the film is cold or the cells differ.", "median_log10_of_mol_per_m_s_Pa": {"25 °C": {"r²SCAN+rVV10": -41.0, "rev-vdW-DF2": -42.9, "PBE0-D3(BJ)": -44.7, "r²SCAN": -46.2}, "200 °C": {"r²SCAN+rVV10": -31.7, "rev-vdW-DF2": -32.9, "PBE0-D3(BJ)": -34.0, "r²SCAN": -34.9}, "400 °C": {"r²SCAN+rVV10": -26.9, "rev-vdW-DF2": -27.7, "PBE0-D3(BJ)": -28.5, "r²SCAN": -29.2}}, "r²SCAN+rVV10's_in_each_cell": {"25 °C": [-50.9, -47.0, -38.6, -41.0, -22.4], "200 °C": [-37.9, -35.3, -30.1, -31.7, -19.7], "400 °C": [-31.3, -29.3, -25.8, -26.9, -18.3]}}, "by_cell": {"cell 1": {"search": "The potential tried 71 windows and relaxed 33 hops among 38 sites, in 34,246 force calls. The path repeats after 11.4 Å. DFT was run at 5 of its 10 tops, and at 1 of rival paths. It found a dip beside the highest, and so searched on beyond that.", "highest_top": {"energy_above_the_free_gas_eV": {"r²SCAN+rVV10": 2.02, "rev-vdW-DF2": 2.09, "PBE0-D3(BJ)": 2.53, "r²SCAN": 2.38}, "r²SCAN+rVV10": {"it_is": "the highest of a few structures that were relaxed across the path, as no saddle converged near the proposed one", "zero-point_energy_above_the_free_gas's_eV": 0.06, "gas's_wavenumbers_per_cm": [230, 240, 310, 340, 1510], "gas's_bonds_Å": [1.234], "nearest_contacts_Å": "O···O 2.32, O···O 2.33, O···Nb 2.35, O···O 2.46, O···O 2.47, O···O 2.48", "gas's_Bader_charge": -0.16, "gas's_share_of_its_free_spin": 0.9, "from_its_centre_to_the_untouched_film's_nearest_atom_Å": 1.9, "film's_largest_move_Å": "O 0.81", "film's_strain_energy_eV": 0.94, "film's_bonds_changed": "none", "gas's_atoms_from_its_centre_Å": "O 0.51 0.10 -0.34; O -0.51 -0.10 0.34", "film's_atoms_within_4_Å_of_that_centre": "O 0.74 -2.15 0.88; O 1.19 2.08 0.65; O 0.39 0.41 2.43; O -1.09 1.62 -1.68; O -1.54 -1.50 -1.41; Nb 0.84 2.23 -1.26; Nb 0.13 -2.65 -0.82; O 1.16 -1.69 -2.00; O -2.84 0.70 0.12; Nb -2.53 0.01 -1.69; O 1.67 1.00 -2.36; Nb 2.11 1.39 2.18; O -1.86 -1.68 2.24; O 2.64 -0.52 2.21; Nb -0.85 -0.43 3.45; O -2.31 0.84 2.83; Nb 2.08 -2.31 2.32; Nb 1.56 -0.50 -3.61"}}, "barrier_to_diffusion_eV": {"r²SCAN+rVV10": 2.15, "rev-vdW-DF2": 2.05, "PBE0-D3(BJ)": 2.44, "r²SCAN": 2.18}}, "cell 2": {"search": "The potential tried 70 windows and relaxed 78 hops among 68 sites, in 60,797 force calls. The path repeats after 11.6 Å. DFT was run at 1 of its 10 tops, and at 5 of rival paths.", "highest_top": {"energy_above_the_free_gas_eV": {"r²SCAN+rVV10": 1.82, "rev-vdW-DF2": 1.99, "PBE0-D3(BJ)": 2.14, "r²SCAN": 2.17}, "r²SCAN+rVV10": {"it_is": "a converged saddle", "zero-point_energy_above_the_free_gas's_eV": 0.05, "gas's_wavenumbers_per_cm": [130, 160, 270, 310, 1610], "gas's_bonds_Å": [1.225], "nearest_contacts_Å": "O···O 2.37, O···O 2.45, O···O 2.53, O···O 2.69, O···O 2.69, O···O 2.76", "gas's_Bader_charge": -0.04, "gas's_share_of_its_free_spin": 0.98, "from_its_centre_to_the_untouched_film's_nearest_atom_Å": 1.94, "film's_largest_move_Å": "O 1.31", "film's_strain_energy_eV": 1.36, "part_of_that_which_stays_once_the_film_is_relaxed_without_the_gas_eV": 0.3, "film's_bonds_changed": {"broken": {"Nb–O": 3}, "made": {"Nb–O": 4}}, "gas's_atoms_from_its_centre_Å": "O -0.15 0.07 0.59; O 0.15 -0.07 -0.59", "film's_atoms_within_4_Å_of_that_centre": "O 2.07 1.09 0.40; O -2.36 -0.33 -0.18; O -0.44 -2.70 0.00; O -0.16 2.85 -0.25; O 1.28 -0.53 2.59; O 2.32 -1.85 0.66; O -1.44 0.84 -2.56; O 1.54 -1.95 -1.91; Nb -2.30 -2.35 -0.13; Nb -2.88 0.97 -1.38; Nb 1.76 2.86 -0.12; Nb 3.25 -0.28 1.13; Nb 1.33 -3.18 -0.59; O 1.06 0.21 -3.33; O -2.46 1.59 2.14; O 0.10 2.14 3.01; O -2.32 -2.31 -2.07; O -2.20 -2.59 1.89; O 1.89 2.68 -2.24"}}, "barrier_to_diffusion_eV": {"r²SCAN+rVV10": 1.94, "rev-vdW-DF2": 1.95, "PBE0-D3(BJ)": 2.03, "r²SCAN": 1.97}, "the_step_across_that_top_in_r²SCAN+rVV10": {"gas's_move_Å": 2.4, "film's_largest_move_Å": 2.8, "smallest_ring_found_that_the_gas_passes_through": "Nb₇O₇", "larger_ring_found_around_the_gas_at_the_top": "Nb₈O₈", "top_above_the_minima_on_its_two_sides,_at_the_relaxations'_settings_eV": [1.68, 1.0]}}, "cell 3": {"search": "The potential tried 72 windows and relaxed 31 hops among 31 sites, in 31,215 force calls. The path repeats after 11.9 Å. DFT was run at 1 of its 5 tops, and at 2 of rival paths.", "highest_top": {"energy_above_the_free_gas_eV": {"r²SCAN+rVV10": 1.29, "rev-vdW-DF2": 1.46, "PBE0-D3(BJ)": 1.6, "r²SCAN": 1.6}, "r²SCAN+rVV10": {"it_is": "a converged saddle", "zero-point_energy_above_the_free_gas's_eV": 0.06, "gas's_wavenumbers_per_cm": [250, 260, 280, 290, 1590], "gas's_bonds_Å": [1.225], "nearest_contacts_Å": "O···O 2.47, O···O 2.50, O···O 2.50, O···O 2.51, O···O 2.57, O···O 2.59", "gas's_Bader_charge": -0.07, "gas's_share_of_its_free_spin": 0.96, "from_its_centre_to_the_untouched_film's_nearest_atom_Å": 2.16, "film's_largest_move_Å": "O 0.32", "film's_strain_energy_eV": 0.39, "film's_bonds_changed": "none", "gas's_atoms_from_its_centre_Å": "O 0.34 -0.42 0.29; O -0.34 0.42 -0.29", "film's_atoms_within_4_Å_of_that_centre": "O -0.16 -1.42 -1.93; O 1.61 1.70 0.67; O -1.98 -1.36 0.47; O -0.99 0.82 2.19; O 2.24 -0.02 -1.39; Nb 0.86 1.29 2.32; O -0.29 1.60 -2.49; O 1.47 -0.43 2.69; Nb -2.12 -0.79 2.24; Nb -1.68 -2.41 -1.25; Nb 1.48 -1.05 -2.83; Nb 2.86 1.66 -0.86; O -2.75 -0.65 -2.40; Nb -1.87 0.83 -3.23; O -2.89 1.97 -1.63; O -0.93 -3.81 -0.41; O 3.10 -1.91 1.55"}}, "barrier_to_diffusion_eV": {"r²SCAN+rVV10": 1.45, "rev-vdW-DF2": 1.46, "PBE0-D3(BJ)": 1.58, "r²SCAN": 1.47}, "the_step_across_that_top_in_r²SCAN+rVV10": {"gas's_move_Å": 7.2, "film's_largest_move_Å": 0.3, "smallest_ring_found_that_the_gas_passes_through": "Nb₅O₅", "top_above_the_minima_on_its_two_sides,_at_the_relaxations'_settings_eV": [1.39, 1.28]}}, "cell 4": {"search": "The potential tried 72 windows and relaxed 34 hops among 26 sites, in 29,834 force calls. The path repeats after 11.9 Å. DFT was run at 2 of its 5 tops, and at 3 of rival paths.", "highest_top": {"energy_above_the_free_gas_eV": {"r²SCAN+rVV10": 1.43, "rev-vdW-DF2": 1.55, "PBE0-D3(BJ)": 1.66, "r²SCAN": 1.74}, "r²SCAN+rVV10": {"it_is": "a converged saddle", "zero-point_energy_above_the_free_gas's_eV": 0.06, "gas's_wavenumbers_per_cm": [200, 240, 300, 330, 1620], "gas's_bonds_Å": [1.22], "nearest_contacts_Å": "O···O 2.31, O···O 2.32, O···O 2.40, O···O 2.50, O···O 2.50, O···O 2.71", "gas's_Bader_charge": -0.06, "gas's_share_of_its_free_spin": 0.95, "from_its_centre_to_the_untouched_film's_nearest_atom_Å": 2.05, "film's_largest_move_Å": "O 0.42", "film's_strain_energy_eV": 0.61, "film's_bonds_changed": {"broken": {"Nb–O": 1}}, "gas's_atoms_from_its_centre_Å": "O -0.28 0.19 0.51; O 0.28 -0.19 -0.51", "film's_atoms_within_4_Å_of_that_centre": "O -2.12 -0.65 -0.62; O 2.04 -0.67 1.19; O 0.30 1.77 -1.76; O 0.25 -2.56 -0.13; O 1.12 2.24 0.79; O -0.38 -1.46 2.65; Nb 2.22 1.19 1.82; Nb 1.99 -2.39 0.55; O -1.55 2.81 0.36; O -2.79 0.68 1.64; Nb -0.03 3.34 -0.50; O 0.91 0.85 3.20; O 2.68 -2.02 -1.14; Nb 1.33 1.38 -3.17; O 1.90 -0.37 -3.18; Nb -2.69 -1.30 -2.32; Nb -3.76 -0.43 0.33; Nb -2.25 2.38 2.21; O 3.69 1.37 0.37; O -2.56 0.70 -2.97"}}, "barrier_to_diffusion_eV": {"r²SCAN+rVV10": 1.75, "rev-vdW-DF2": 1.76, "PBE0-D3(BJ)": 1.82, "r²SCAN": 1.79}, "the_step_across_that_top_in_r²SCAN+rVV10": {"gas's_move_Å": 4.9, "film's_largest_move_Å": 0.6, "smallest_ring_found_that_the_gas_passes_through": "Nb₆O₆", "larger_ring_found_around_the_gas_at_the_top": "Nb₇O₇", "top_above_the_minima_on_its_two_sides,_at_the_relaxations'_settings_eV": [0.95, 0.18]}}, "cell 5": {"search": "The potential tried 71 windows and relaxed 13 hops among 27 sites, in 18,491 force calls. The path repeats after 11.8 Å. DFT was run at 1 of its 4 tops, and at 0 of rival paths.", "highest_top": {"energy_above_the_free_gas_eV": {"r²SCAN+rVV10": 0.38, "rev-vdW-DF2": 0.56, "PBE0-D3(BJ)": 0.61, "r²SCAN": 0.65}, "r²SCAN+rVV10": {"it_is": "a converged saddle", "zero-point_energy_above_the_free_gas's_eV": 0.04, "gas's_wavenumbers_per_cm": [120, 190, 200, 230, 1590], "gas's_bonds_Å": [1.229], "nearest_contacts_Å": "O···O 2.57, O···O 2.60, O···O 2.71, O···O 2.72, O···O 2.73, O···O 2.77", "gas's_Bader_charge": -0.05, "gas's_share_of_its_free_spin": 0.98, "from_its_centre_to_the_untouched_film's_nearest_atom_Å": 2.33, "film's_largest_move_Å": "O 0.74", "film's_strain_energy_eV": 0.23, "film's_bonds_changed": {"made": {"Nb–O": 1}}, "gas's_atoms_from_its_centre_Å": "O -0.39 -0.46 0.13; O 0.39 0.46 -0.13", "film's_atoms_within_4_Å_of_that_centre": "O -1.84 1.73 0.87; O -1.20 1.59 -1.79; O 2.07 -1.60 -0.65; O 0.00 -0.74 -2.60; O 0.32 1.55 2.46; O 2.57 0.56 1.29; Nb 2.57 -1.33 1.12; O -1.66 -0.77 2.51; Nb -1.60 0.94 2.63; Nb -1.97 -0.04 -2.56; Nb 1.80 -0.99 -2.54; O -2.07 -1.90 -1.86; O 1.41 -2.15 2.29; Nb -2.58 2.31 -0.72; O 3.10 0.42 -1.98; O -3.43 0.67 -1.57; Nb 2.04 1.29 3.03"}}, "barrier_to_diffusion_eV": {"r²SCAN+rVV10": 0.78, "rev-vdW-DF2": 0.85, "PBE0-D3(BJ)": 0.86, "r²SCAN": 0.81}, "the_step_across_that_top_in_r²SCAN+rVV10": {"gas's_move_Å": 5.0, "film's_largest_move_Å": 0.7, "smallest_ring_found_that_the_gas_passes_through": "Nb₆O₆", "top_above_the_minima_on_its_two_sides,_at_the_relaxations'_settings_eV": [0.62, 0.35]}}}, "notes_on_the_results": {"doubts": ["The relaxations from the two sides of cell 1's highest top ended in about the same place, so DFT hasn't shown what it joins.", "The search in cell 2 stopped at its limit, so a lower path is more likely to have been missed there.", "At cell 2's lowest site, the film has settled 0.66 eV below its first form, even with the gas taken out, so that energy counts from the settled film."]}, "run_times": ["r²SCAN+rVV10 relaxation and vibrations of the free gas, in VASP (2 atoms): 442 s on 16 vCPUs (AMD EPYC).", "single points in r²SCAN+rVV10, then rev-vdW-DF2, then r²SCAN, then PBE0-D3(BJ), in VASP, 17 runs (2 to 107 atoms): 340 to 12,341 s each on 16 vCPUs (AMD EPYC, Intel Xeon).", "r²SCAN+rVV10 relaxation of the film alone, in VASP, 10 runs (105 atoms): 845 to 1,880 s each on 16 vCPUs (AMD EPYC, Intel Xeon).", "the search for sites and paths with the learned potential PET-MAD-S 1.6, 5 runs (107 atoms): 3,022 to 12,019 s each on 16 vCPUs (AMD EPYC).", "r²SCAN+rVV10 relaxation of the gas at a site, in VASP, 16 runs (107 atoms): 965 to 3,041 s each on 16 vCPUs (AMD EPYC, Intel Xeon).", "r²SCAN+rVV10 search for the saddle at a top, in VASP, 22 runs (107 atoms): 1,369 to 8,571 s each on 16 vCPUs (AMD EPYC, Intel Xeon).", "r²SCAN+rVV10 relaxations from both sides of the highest top, in VASP, 5 runs (107 atoms): 2,132 to 10,421 s each on 16 vCPUs (AMD EPYC, Intel Xeon).", "single points in r²SCAN+rVV10, in VASP, 10 runs (105 atoms): 493 to 1,398 s each on 16 vCPUs (AMD EPYC, Intel Xeon).", "r²SCAN+rVV10 vibrations of the gas in the held film, in VASP, 10 runs (107 atoms): 2,055 to 5,980 s each on 16 vCPUs (AMD EPYC, Intel Xeon)."]}